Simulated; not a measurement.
{"formula": "Na2ZnSiO4", "space_group": "Pc", "property": "Seebeck coefficient against doping and temperature", "of": {"carriers": "holes"}, "method": {"name": "Boltzmann equation at a constant relaxation time, on HSE06's bands with spin–orbit coupling, as our own script fitted them to its levels and r²SCAN's", "program": "The DFT code and BoltzTraP2 26.3.1", "known_error": "In our only tests with gaps over 1 eV in r²SCAN, on three oxides and TiCoSb, whose gaps reach 2.2 eV, it fell short of all 14 measured coefficients, typically by a third."}, "notes": ["BoltzTraP2 interpolated the bands from 209 k-points that symmetry leaves distinct, and misses further points near the edges by about 2 meV.", "Each mass is that of one parabolic band with as many holes and the same conductivity or Seebeck coefficient.", "The values without an axis are for grains of all orientations side by side. In so low a symmetry the axes are the conductivity's principal ones, which are found anew at each doping and temperature.", "While one sign of carrier conducts, the coefficient depends on how the relaxation time changes with energy, and not on its length. The second set of values has scattering in proportion to the density of states, which in doped crystals missed measurements by more, nearly always falling short, and sometimes had the wrong sign.", "Doping only moves the Fermi level in the static crystal's bands, which is crude at 10²¹ per cm³. Phonon drag and polarons are left out, and whether the crystal can be so doped or so heated isn't calculated.", "The remaining notes are on the crystal's structure and ground state.", "The gap in r²SCAN is typically 20 to 30% too narrow, by our tests."], "caution": "Some of these results are doubtful; see the notes after them.", "structure": {"cell": {"a": 5.234, "b": 5.447, "c": 8.751, "beta": 126.93}, "sites": [["Na", "2a", 0, 0.1836, 0], ["Na", "2a", 0.2597, 0.3223, 0.7552], ["Zn", "2a", 0.496, 0.188, 0.5058], ["Si", "2a", 0.7392, 0.3128, 0.2532], ["O", "2a", 0.0711, 0.2092, 0.4471], ["O", "2a", 0.4563, 0.2896, 0.28], ["O", "2a", 0.6291, 0.1584, 0.0613], ["O", "2a", 0.7904, 0.3976, 0.7258]], "relaxed_in": "r²SCAN", "starting_structure": "a measured one from the Crystallography Open Database"}, "values": {"net_doping_per_cm3": [1e+18, 1e+19, 1e+20, 1e+21], "seebeck_coefficient_microvolt_per_K": {"300 K": [745, 547, 350, 163], "600 K": [821, 623, 425, 229], "900 K": [859, 661, 462, 265]}, "seebeck_coefficient_with_scattering_by_density_of_states_microvolt_per_K": {"300 K": [694, 495, 298, 108], "600 K": [776, 578, 380, 186], "900 K": [828, 630, 431, 236]}, "seebeck_coefficient_by_axis_microvolt_per_K": {"best conducting": {"300 K": [732, 534, 336, 145], "600 K": [800, 601, 403, 206], "900 K": [836, 637, 439, 273]}, "second": {"300 K": [739, 540, 343, 156], "600 K": [823, 624, 427, 234], "900 K": [866, 668, 470, 241]}, "third": {"300 K": [892, 694, 494, 282], "600 K": [884, 686, 486, 280], "900 K": [895, 697, 498, 298]}}, "conductivity_over_relaxation_time_1e18_per_ohm_m_s": {"300 K": [0.0055, 0.055, 0.54, 4.8], "600 K": [0.0035, 0.035, 0.35, 3.2], "900 K": [0.0025, 0.025, 0.25, 2.4]}, "conductivity_over_relaxation_time_by_axis_1e18_per_ohm_m_s": {"best conducting": {"300 K": [0.0087, 0.087, 0.85, 7.2], "600 K": [0.0048, 0.048, 0.47, 4.2], "900 K": [0.0031, 0.031, 0.31, 2.9]}, "second": {"300 K": [0.0067, 0.067, 0.66, 5.8], "600 K": [0.0041, 0.041, 0.41, 3.8], "900 K": [0.0031, 0.031, 0.3, 2.8]}, "third": {"300 K": [0.0011, 0.011, 0.11, 1.4], "600 K": [0.0016, 0.016, 0.16, 1.6], "900 K": [0.0014, 0.014, 0.14, 1.4]}}, "fermi_level_below_the_valence_band_top_eV": {"300 K": [-0.17, -0.11, -0.05, 0.02], "600 K": [-0.4, -0.28, -0.16, -0.03], "900 K": [-0.64, -0.47, -0.29, -0.1]}, "conductivity_mass_in_electron_masses": {"300 K": [5.1, 5.1, 5.2, 5.9], "600 K": [8.1, 8.1, 8.1, 8.8], "900 K": [11, 11, 11, 12]}, "seebeck_mass_in_electron_masses": {"300 K": [7.0, 7.0, 7.0, 6.9], "600 K": [6.3, 6.3, 6.3, 6.2], "900 K": [5.7, 5.7, 5.6, 5.5]}, "highest_power_factor_over_relaxation_time_1e10_W_per_m_K2_s": {"300 K": 13, "600 K": 17, "900 K": 17}, "doping_at_that_power_factor_per_cm3": {"300 K": 9e+20, "600 K": 1e+21, "900 K": 1e+21}, "seebeck_coefficient_at_that_power_factor_microvolt_per_K": {"300 K": 171, "600 K": 229, "900 K": 265}, "gap_of_these_bands_eV": 5.11}, "ground_state": {"method": "r²SCAN", "program": "dft", "energy_above_hull_meV_per_atom": 0, "magnetic_order": "none"}, "notes_on_the_results": {"notes": ["The holes are so heavy that they may hop rather than move in bands, which the calculation assumes.", "The bands are r²SCAN's, corrected by a fit to HSE06's own levels at 41 k-points. Near the edges the fit misses a point that is left out of it by about 3 meV, on average.", "The bands have a gap of 5.11 eV, against a gap of 3.88 eV in r²SCAN with spin–orbit coupling.", "Within 0.3 eV of their top, the valence bands have maxima at the zone-boundary point k = (0, 0.5, 0) (one valley), at the zone-boundary point k = (0.5, 0.5, −1) (one valley, 0.06 eV lower), at a point near k = (0.11, 0.5, 0.17) (2 valleys, 0.20 eV lower), at the zone-boundary point k = (0.5, 0.5, −1) (one valley, 0.21 eV lower) and further off at other points. Here k is in the reciprocal axes of the conventional cell. Valleys with a barrier of under 15 meV between them count as one.", "The highest power factor is sought among the dopings of 10¹⁷ to 10²¹ per cm³ that give the coefficient the carriers' own sign, and leave the Fermi level within 0.5 eV of the gap. At 600 and 900 K it is still rising at one of those limits."]}, "run_times": {"this_property": ["r²SCAN+SOC single point with band energies, 6 runs (16 atoms, 54 k-points): from 8 s (bands at 4 k-points) to 51 s (bands at 63 k-points) on 16 vCPUs, summing to 2.4 min.", "Gaussian-process model of a hybrid's correction to the bands, 3 runs: 3 to 4 s each on 4 vCPUs (AMD EPYC), summing to 10 s.", "HSE06+SOC single point with band energies, 2 runs (16 atoms, 24 k-points, light settings): 98 s (bands at 12 k-points) and 5.2 min (bands at 18 k-points) on 16 vCPUs.", "BoltzTraP2, band interpolation and Boltzmann transport (16 atoms, 20 bands, 209 irreducible k-points): 9 s on 4 vCPUs (AMD EPYC).", "BoltzTraP2, band interpolation and search for valleys (16 atoms, 20 bands, 209 irreducible k-points): 6 s on 4 vCPUs (AMD EPYC).", "Together these used 2.5 vCPU-hours."]}}